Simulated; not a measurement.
{"formula": "CsRbAgCl3", "space_group": "P2_1/m", "property": "orbital make-up of the electronic states", "method": {"name": "r²SCAN+rVV10, with Löwdin's projections of the states", "program": "our DFT code", "known_error": "In our tests on 61 crystals, our DFT code and VASP agreed within 0.05 eV on a centre and 1 point on a share nine times in ten, but another choice of orbitals often changes a share by 10 to 60% of itself, and typically moves a centre by 0.1 eV, or by 0.3 for an early metal's d and 0.7 for a metal's p."}, "notes": ["Our DFT code projects the states on free atoms' orbitals, made orthogonal by Löwdin's method, and our own script averages over energy, so counts and shares are approximate.", "A shell's centre is the mean energy of the middle 80% of its filled states, over all its element's atoms, and its marks are the means around their 10% and 90% points. Its count includes its share of the bonds, so a formally empty shell has one too.", "Energies are from the valence-band top, and states are counted down to −12 eV, or −17 for Cs 5p, Rb 4p and Cl 3p. A shell may have gaps between its marks, so its centre is a mean and needn't be a level. Weight in a distant band can pull a mark far out, and the centre too.", "The shares of the highest filled and the lowest empty state are means over any states that are degenerate with them. Those within 0.3 eV can differ, since a flatter band nearby can outweigh that state.", "The empty d shell of Cs isn't projected on, so the other atoms' shares take in part of that weight.", "These states are calculated without spin–orbit coupling, which would split Cs 5p and Rb 4p.", "The remaining notes are on the crystal's structure and ground state.", "r²SCAN+rVV10 puts Cu's and Ag's filled d levels too high, so such a compound's gap is typically 1 to 2 eV too narrow, and can close."], "caution": "Some of these results are doubtful; see the notes after them.", "values": {"filled_shells": {"Cs 5p": {"electrons_per_atom": 6.0, "centre_eV": -6.38, "lower_mark_eV": -6.5, "upper_mark_eV": -6.1}, "Rb 4p": {"electrons_per_atom": 6.0, "centre_eV": -8.63, "lower_mark_eV": -8.7, "upper_mark_eV": -8.6}, "Ag 4d": {"electrons_per_atom": 9.9, "centre_eV": -1.78, "lower_mark_eV": -3.3, "upper_mark_eV": -0.3}, "Cl 3p": {"electrons_per_atom": 5.7, "centre_eV": -1.26, "lower_mark_eV": -3.3, "upper_mark_eV": -0.3}}, "shares_within_0.3_eV_of_the_valence_band_top_percent": {"Cl 3p": 58, "Ag 4d": 40, "the rest": 2}, "shares_within_0.3_eV_of_the_conduction_band_bottom_percent": {"Cl 3p": 18, "the rest": 82}, "shares_of_the_highest_filled_state_percent": {"Cl 3p": 54, "Ag 4d": 45, "the rest": 1}, "shares_of_the_lowest_empty_state_percent": {"Cl 3p": 15, "the rest": 85}}, "structure": {"cell": {"a": 9.909, "b": 4.435, "c": 9.843, "beta": 100.44}, "sites": [["Cs", "2e", 0.1739, 0.25, 0.2104], ["Rb", "2e", 0.6469, 0.25, 0.1674], ["Ag", "2e", 0.0848, 0.25, 0.5901], ["Cl", "2e", 0.108, 0.25, 0.8491], ["Cl", "2e", 0.5842, 0.25, 0.8368], ["Cl", "2e", 0.8142, 0.25, 0.4957]], "relaxed_in": "r²SCAN+rVV10", "starting_structure": "a calculated one from the Alexandria database"}, "ground_state": {"method": "r²SCAN+rVV10", "program": "our DFT code", "energy_above_hull_meV_per_atom": 55, "magnetic_order": "none"}, "notes_on_the_results": {"notes": ["The highest energy at which Cs 5p holds most of the states is −6.11 eV, and the next band begins 2.45 eV above that. The highest energy at which Rb 4p holds most of the states is −8.51 eV, and the next band begins 1.85 eV above that.", "The rest of the states lies in shells that aren't named, such as most elements' outer s, or in no orbital, as between the atoms. At the conduction-band bottom it is so large that the named shells are a poor description. Most metals' empty p shells aren't projected on, so their neighbours' counts and shares take in part of that weight."]}, "run_times": {"this_property": ["Our DFT code, r²SCAN+rVV10 single point with density of states (12 atoms, 54 k-points, 468-point k-mesh for the density of states): 59 s on 16 vCPUs (Intel Xeon)."]}}